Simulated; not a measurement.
{"formula": "Na2LiUS4", "space_group": "P2/m", "property": "effective masses", "method": {"name": "r²SCAN without spin–orbit coupling or phonons, as the bare bands' conductivity masses, averaged over each edge's carriers at 300 K", "program": "The DFT code and BoltzTraP2 26.3.1"}, "notes": ["A carrier's mass is the harmonic mean over directions.", "The distance to the next band is the least at one k-point, among the states within 0.1 eV of the edge.", "The moments are held in their order, which a real crystal may have lost at 300 K. Another order, even of nearly the same energy, can halve or double a heavy mass.", "Values are capped at 50 mₑ. A heavier mass is only rough, and the interpolation's noise can make it far too light.", "In reality an actinide's 5f bands are much changed by spin–orbit coupling and by correlation, which are left out, so the figures for any edge that is made of them are only a rough guide.", "The remaining notes are on the crystal's structure and ground state.", "A partly filled 5f shell has several states in r²SCAN, and a calculation can end in one that is up to 0.1 eV per atom above the lowest, with another gap and another ranking of the magnetic orders.", "The ground state's moments on uranium are the spins alone, without the orbital moments that spin–orbit coupling brings. The real moments on uranium, and their order, may be quite different, or they may vanish.", "r²SCAN puts the filled 5f levels of uranium too high and the empty ones too low, so the real gap may be much wider than r²SCAN's.", "With spin–orbit coupling a gap in r²SCAN is usually too narrow, so it needn't be nearer the real one than the gap without.", "r²SCAN can choose the wrong magnetic order, or give one to a crystal that really has none."], "caution": "Some of these results are doubtful; see the notes after them.", "structure": {"cell": {"a": 6.55, "b": 4.009, "c": 6.862, "beta": 107.81}, "sites": [["Na", "1a", 0, 0, 0], ["Na", "1e", 0.5, 0.5, 0], ["Li", "1f", 0, 0.5, 0.5], ["U", "1g", 0.5, 0, 0.5], ["S", "2m", 0.258, 0, 0.7233], ["S", "2n", 0.2627, 0.5, 0.2799]], "relaxed_in": "r²SCAN", "starting_structure": "a calculated one from the Alexandria database"}, "values": {"electron_mass_mₑ": 15, "electron_masses_by_direction_mₑ": {"at 2° from the normal to the bc plane": 12, "along b": 14, "at 2° from c": 22}, "electron_density_of_states_mass_mₑ": 7.8, "effective_density_of_conduction_states_at_300_K_per_cm3": 5.5e+20, "distance_to_the_next_conduction_band_of_its_spin_eV": 0.01, "hole_mass_mₑ": "over 50", "hole_masses_by_direction_mₑ": {"along b": "over 50", "at 13° from a": "over 50", "at 13° from the normal to the ab plane": "over 50"}, "hole_density_of_states_mass_mₑ": 29, "effective_density_of_valence_states_at_300_K_per_cm3": 3.9e+21, "distance_to_the_next_valence_band_of_its_spin_eV": 0.3}, "ground_state": {"method": "r²SCAN", "program": "dft", "energy_above_hull_meV_per_atom": 20, "magnetic_order": "antiferromagnetic"}, "notes_on_the_results": {"notes": ["Holes: 300 mₑ along b, 350 at 13° from a and 530 at 13° from the normal to the ab plane, with a harmonic mean of 370. Their density-of-states mass, with all bands and valleys, is 29.1 mₑ. At the edge's own wavevector, the next band of its spin lies 0.36 eV lower. Among the states within 0.1 eV of the edge, that vertical distance falls to about 0.30 eV.", "HSE06 puts a band edge in another valley, so the masses may differ from these.", "The gap of these bands, 1.05 eV, is well under HSE06's, 2.29, so their edges may be other states than the real ones, or have other shapes.", "The magnetic cell is twice as large as the crystal's primitive cell. That folds the bands, so the next band can be the same one, brought from another wavevector."], "on_the_method": {"known_error": "We have no test on magnets or on bands as narrow as its electrons' and holes', whose masses depend strongly on the functional, and whose real carriers often hop as small polarons."}}, "run_times": {"this_property": ["r²SCAN single point with band energies, 5 runs (16 atoms, 120 k-points, spin-polarised): from 12 s (bands at 1 k-point) to 65 s (bands at 320 k-points) on 16 vCPUs (Intel Xeon), summing to 3.7 min.", "BoltzTraP2, band interpolation and Boltzmann transport (16 atoms, 10 bands, 299 irreducible k-points): 3 s on 4 vCPUs (AMD EPYC).", "Together these used 59 vCPU-minutes."]}}